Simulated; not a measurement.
{"formula": "Fe4Pt", "space_group": "I4/m", "property": "surface energy and work function", "of": {"face": "(1 1 0)", "terminations": ["Fe, with Fe at 0.99 Å and Fe at 1.77 Å beneath it as cut", "Pt, with Fe at 0.95 Å beneath it as cut"]}, "method": {"name": "r²SCAN on a slab", "program": "dft", "known_error": "In our r²SCAN tests on four faces of Fe and Ni, work functions were 0.25 to 1.0 eV too low, and Fe's mean surface energy matched measurement; other magnets' are untested."}, "notes": ["The slab was started in the crystal's magnetic order, and no other was tried at the face.", "The surface stress is rough: in our test on one face of a metal, it went from 0.8 to 1.9 N/m with the mesh and the thickness.", "The moments are sizes, for each element's outermost atoms, however deep those lie. Each is within a sphere whose radius is about 0.4 of its atom's shortest bond, so a change in that bond at the face changes the value by that alone.", "The cut breaks 44.3 Fe–Pt (2.60 to 2.89 Å) and 14.8 Fe–Fe (2.52 Å) bonds per nm², for the two new faces together.", "The slab's two sides differ, so its energy and stress are their means, and any pair of numbers is in the order of the terminations.", "The slab is bare and stoichiometric. A learned potential (PET-OMat) chose its cut and starting positions, from which r²SCAN relaxed it, with its middle held. A reconstruction may have been missed, and no other thickness was tried.", "The values leave out spin–orbit coupling.", "The remaining notes are on the crystal's structure and ground state.", "r²SCAN puts the magnetic metals Cr, Fe and Co too low in energy beside many of their compounds, so one that has been made can seem unstable, most of all where that element is among its competing phases.", "r²SCAN can give a metal moments that are too large, or that the real one lacks, and can choose the wrong order."], "structure": {"cell": {"a": 6.597, "c": 2.901}, "sites": [["Fe", "8h", 0.1899, 0.3944, 0], ["Pt", "2a", 0, 0, 0]], "relaxed_in": "r²SCAN", "starting_structure": "a calculated one from the Alexandria database", "slab": {"atoms": 15, "thickness_A": 14.0, "surface_cell": {"a": 2.9, "b": 4.88, "gamma": 72.7}}}, "values": {"mean_surface_energy_J_per_m2": 2.41, "work_function_eV": [3.93, 4.68], "mean_tensile_surface_stress_averaged_over_directions_N_per_m": 2.5, "outer_atoms_move_out_from_slab_middle_A": [{"Fe": -0.14}, {"Pt": -0.14}], "moment_within_spheres_of_topmost_atoms_μB": [{"Fe": 3.07, "Pt": 0.53}, {"Fe": 3.19, "Pt": 0.46}], "their_moment_within_spheres_in_the_crystal_μB": [{"Fe": 2.96, "Pt": 0.55}, {"Fe": 2.96, "Pt": 0.55}]}, "ground_state": {"method": "r²SCAN", "program": "dft", "energy_above_hull_meV_per_atom": 5, "magnetic_order": "ferromagnetic"}, "notes_on_the_results": {"notes": ["Another cut of this face gives 2.42 J/m², as the mean of its two sides."]}, "run_times": {"this_property": ["The learned potential PET-OMat, first guess at the structure, which DFT may not use (5 atoms): 7 s on 4 vCPUs (AMD EPYC).", "The learned potential PET-OMat, screening and relaxations of candidate slabs, 3 runs (at most 96 atoms): from 27 s (1 face) to 2.1 min (15 faces) on 16 vCPUs (AMD EPYC), summing to 3.0 min.", "r²SCAN relaxation in a fixed cell, 4 runs (spin-polarised, cell with vacuum): from 50 s (20 atoms, 78 k-points, 4 steps) to 80 s (20 atoms, 64 k-points, 5 steps) on 16 vCPUs (AMD EPYC), summing to 4.5 min.", "r²SCAN single point, 7 runs (spin-polarised): from 45 s (5 atoms, 3,420 k-points) to 94 s (20 atoms, 144 k-points, cell with vacuum) on 16 vCPUs (AMD EPYC), summing to 7.8 min.", "Together these used 4.1 vCPU-hours.", "These runs were for 4 cuts of its faces together."]}}